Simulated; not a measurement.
{"formula": "Ho3Ag4Sn4", "space_group": "Immm", "property": "Bader charges", "method": {"name": "r²SCAN, with Bader's analysis of the density", "program": "our DFT code", "known_error": "In our tests on ten compounds of lanthanides with 4f in the core, our DFT code's charge on the lanthanide was 0.03 to 0.08 e higher than VASP's, and no other element's differed by more."}, "notes": ["Sites are numbered by element in the order of the structure's list, and are given only where an element's atoms differ by 0.05 e or more.", "A Bader charge is not an oxidation state: in a salt it's usually smaller, and in an alloy it also counts how the atoms share the space.", "Our own script averages the atoms' charges, and gives any maximum of the density on a bond between two like atoms of a non-metal or metalloid to those atoms.", "Electrons between the atoms, as in an electride, count as an atom's unless the density has a maximum there.", "The values leave out spin–orbit coupling.", "The remaining notes are on the crystal's structure and ground state.", "Ho is calculated as trivalent, with its 4f electrons held in the core, so their moment and levels are left out. Its PAW file is pslibrary's, regenerated with an added f projector that was set by agreement with VASP.", "r²SCAN puts grey tin, the reference for Sn, about 0.1 eV per atom too far below white tin, the metal (against the real difference in Mehl et al., arXiv:2010.07168). So a metal's formation energy can be about 0.1 eV too high for each Sn atom, as our fit to measured intermetallics also finds, with a wide scatter. That changes its energy above the hull only where elemental Sn is a competing phase.", "The ground state's values with spin–orbit coupling are our DFT code's without it, plus the changes that VASP finds in r²SCAN, since our DFT code can't add it with our PAW files that hold 4f electrons in the core."], "structure": {"cell": {"a": 4.536, "b": 7.322, "c": 15.165}, "sites": [["Ho", "2a", 0, 0, 0], ["Ho", "4j", 0.5, 0, 0.3715], ["Ag", "8l", 0, 0.3013, 0.3281], ["Sn", "4h", 0, 0.1958, 0.5], ["Sn", "4i", 0, 0, 0.2142]], "relaxed_in": "r²SCAN", "starting_structure": "a calculated one from the Materials Project"}, "values": {"mean_charges_e": {"Ho": 1.57, "Ag": -0.52, "Sn": -0.66}, "charges_of_unlike_sites_e": {"Sn1": -0.98, "Sn2": -0.34}, "mean_basin_volumes_Å3": {"Ho": 18.5, "Ag": 21.4, "Sn": 27.7}}, "ground_state": {"method": "r²SCAN", "program": "our DFT code", "energy_above_hull_meV_per_atom": 17, "magnetic_order_without_4f_moments": "none"}, "run_times": {"this_property": ["Our DFT code, r²SCAN single point with Bader charges (11 atoms, 432 k-points): 13 s on 16 vCPUs (AMD EPYC)."]}}